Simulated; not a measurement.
{"formula": "TiRh", "space_group": "P4/mmm", "property": "sound speeds, the Debye temperature, and rough estimates of the thermal conductivity", "method": {"name": "Christoffel's equation for sound, starting from the crystal as relaxed in revPBE+D3", "program": "dft", "run_in": "revPBE+D3", "by_quantity": ["Debye temperature, longitudinal speed of sound, transverse speed of sound: revPBE+D3, from the elastic constants"], "in_general": "The elastic constants, from strained cells in the ground state's own method, give the speeds and the Debye temperature. Cahill's model gives the conductivity of a glass, and Slack's formula a rough one for the crystal, with no scattering calculated and the anharmonicity guessed from Poisson's ratio. In our test on 51 measured crystals, with r²SCAN's elastic constants, Slack's was typically off by a factor of 2.6, either way. The ground state's own program gives the stresses. Our own scripts fit the elastic constants to them, and apply the published formulas."}, "structure": {"cell": {"a": 2.905, "c": 3.356}, "sites": [["Ti", "1a", 0, 0, 0], ["Rh", "1d", 0.5, 0.5, 0.5]], "relaxed_in": "revPBE+D3", "starting_structure": "a calculated one from the Materials Project"}, "values": {"longitudinal_sound_speed_of_a_polycrystal_in_km/s": 5.82, "shear_sound_speed_of_a_polycrystal_in_km/s": 2.66, "Debye_mean_of_the_sound_speeds_in_km/s": 3.0, "highest_sound_speed_in_any_direction_in_km/s": 5.92, "lowest_sound_speed_in_any_direction_in_km/s": 2.42, "acoustic_impedance_of_a_polycrystal_in_MRayl": 51.5, "Debye_temperature_from_the_elastic_constants_in_K": 369, "least_lattice_thermal_conductivity_at_300_K_by_Cahill's_model_in_W/(m_K)": 0.93, "lattice_thermal_conductivity_at_300_K_by_Slack's_formula_in_W/(m_K)": null}, "notes_on_the_results": {"notes": ["Sound, from the elastic constants by the DFT code's revPBE+D3: in a polycrystal 5.82 km/s lengthwise and 2.66 in shear, from a bulk modulus of 216 GPa, a shear modulus of 62.7 GPa and a density of 8.84 g/cm³. Its acoustic impedance is 51.5 MRayl.", "The three waves' speeds in km/s are 5.89, 2.74 and 2.55 along a; 5.70, 2.74 and 2.74 along c. Over all directions they range from 2.42 to 5.92.", "Debye temperature: 369 K, from a mean speed of 3.00 km/s, which is over the single crystal's directions and weights the slowest waves most.", "Cahill's model gives 0.93 W/(m K) at 300 K for the conductivity that its lattice would have as a glass, which is roughly the least that it could have.", "In revPBE+D3 it is a metal, whose electrons carry and scatter heat, so Slack's estimate is left out."]}, "run_times": {"this_calculation": ["revPBE+D3 relaxation in a fixed cell for the elastic constants, 4 runs (2 atoms, 18,816 k-points, 1 step): 4 to 13 s each on 16 vCPUs, summing to 30 s."]}}